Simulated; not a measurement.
{"formula": "Fr3CoO3", "space_group": "P2_1/m", "property": "refractive index and optical absorption", "method": {"name": "r²SCAN+U+rVV10 by independent particles, moved to HSE06's gap, without excitons, local fields, phonons or spin–orbit coupling", "program": "dft", "known_error": "We have no test on magnets, and in our tests on 54 other crystals with direct gaps over 1.2 eV, it missed the refractive index measured below the gap by 3% on average."}, "notes": ["In a magnet one shift for all transitions is crude, and those within an ion's own shell, which colour many such crystals, are missing.", "The onsets share the error of HSE06's gap. In our tests on 44 magnetic insulators of 3d metals, HSE06 missed the measured gap, mostly an edge of absorption, by 0.7 eV on average, and was usually too wide.", "The remaining notes are on the crystal's structure and ground state.", "Nearly all the compounds of Fr from which the hull is built are copies of like elements' compounds, so a missing competing phase is likelier than usual.", "In our tests on oxides, the gap in r²SCAN with a U missed measured ones by 0.5 eV on average, and was about as often too wide as too narrow.", "r²SCAN+U+rVV10 can choose the wrong magnetic order, or give one to a crystal that really has none."], "values": {"refractive_index_at_long_wavelengths": 1.88, "electronic_permittivity": 3.55, "refractive_index_at_589_nm": 1.94, "refractive_index_at_589_nm_by_polarisation": {"along b": 1.84, "at 36° from c": 1.96, "at 47° from a": 2.02}, "birefringence_at_long_wavelengths": 0.151, "birefringence_at_589_nm": 0.186, "abbe_number": 20, "onset_of_direct_absorption_at_1_per_μm_eV": 3.32, "onset_above_band_gap_eV": 0.15, "onset_of_direct_absorption_at_10_per_μm_eV": 3.84, "direct_absorption_at_589_nm_per_μm": 0, "efficiency_of_an_ideal_solar_cell_0.5_μm_thick_by_direct_absorption_percent": 1.9}, "structure": {"cell": {"a": 7.694, "b": 6.157, "c": 7.912, "beta": 101.52}, "sites": [["Fr", "2e", 0.0967, 0.25, 0.3051], ["Fr", "2e", 0.6244, 0.25, 0.4099], ["Fr", "2e", 0.6776, 0.25, 0.9192], ["Co", "2e", 0.2008, 0.25, 0.7792], ["O", "2e", 0.2932, 0.25, 1.002], ["O", "2e", 0.3573, 0.25, 0.6383], ["O", "2e", 0.9729, 0.25, 0.6828]], "relaxed_in": "r²SCAN+U+rVV10 (U = 2.3 eV on Co)", "starting_structure": "a guess, made by putting other elements into another crystal's structure, with its cell estimated from like compounds, by learned potentials and a fit to DFT's volumes"}, "ground_state": {"method": "r²SCAN+U+rVV10", "program": "dft", "energy_above_hull_meV_per_atom": 0, "magnetic_order": "antiferromagnetic"}, "notes_on_the_results": {"notes": ["Every transition is moved up by 0.96 eV, which makes the least direct gap 3.18 eV, as in HSE06. That is also its band gap, to within 0.02 eV.", "The transition across r²SCAN+U+rVV10's least direct gap is forbidden or nearly so: its Kane energy 2|p|²/m is under 0.01 eV. The first transition at that point whose mean Kane energy is 1 eV or more lies 1.44 eV higher.", "Some polarisation reaches 1 per μm at 3.26 eV, and at 4.25 eV all of them do, a spread of 0.99 eV. The first polarisation lies at 32° from c and the last along b, 88° apart.", "Up to 10 eV, the mean ε₂, smoothed by 0.1 eV, has peaks of 0.53 at 3.8 eV, 3.4 at 5.1 eV and 3.3 at 7.4 eV.", "Sunlight (AM1.5G) offers 1.1 mA/cm² above the band gap of 3.17 eV, of which a film 500 nm thick on a mirror, with no reflection at its front, absorbs 0.7. With only the radiative loss of a perfect absorber with that gap, a film's efficiency would be 1.9%."]}, "run_times": {"this_property": ["HSE06 single point with band energies (28 atoms, 9 k-points, bands at 1 k-point, spin-polarised): 64 s on 32 vCPUs (Intel Xeon).", "r²SCAN+U+rVV10 single point with independent-particle optics, 2 runs (28 atoms, 60 k-points, spin-polarised): 3.1 min (1 k-point for the optics, 70 empty bands) and 3.6 h (152 empty bands, k·p interpolation between the k-points) on 16 vCPUs (Intel Xeon).", "Together these used 59 vCPU-hours."]}}